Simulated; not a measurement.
{"formula": "Ti2CrCo", "space_group": "P4/mmm", "property": "Bader charges", "method": {"name": "r²SCAN, with Bader's analysis of the density", "program": "our DFT code", "known_error": "In our tests on over 100 crystals, our DFT code's and VASP's mean charges of an element differed by 0.01 e in the median, and by about 0.3 e at most, in perchlorates, where our DFT code's match a calculation with all the electrons."}, "notes": ["A Bader charge is not an oxidation state: in a salt it's usually smaller, and in an alloy it also counts how the atoms share the space.", "Our own script averages the atoms' charges, and gives any maximum of the density on a bond between two like atoms of a non-metal or metalloid to those atoms.", "Electrons between the atoms, as in an electride, count as an atom's unless the density has a maximum there.", "The remaining notes are on the crystal's structure and ground state.", "r²SCAN puts the magnetic metals Cr, Fe and Co too low in energy beside many of their compounds, so one that has been made can seem unstable, most of all where that element is among its competing phases.", "r²SCAN can give a metal moments that are too large, or that the real one lacks, and can choose the wrong order."], "values": {"mean_charges_e": {"Ti": 1.13, "Cr": -0.77, "Co": -1.49}, "mean_basin_volumes_Å3": {"Ti": 10.4, "Cr": 16.1, "Co": 17.7}}, "structure": {"cell": {"a": 4.27, "c": 2.995}, "sites": [["Ti", "2e", 0, 0.5, 0.5], ["Cr", "1a", 0, 0, 0], ["Co", "1c", 0.5, 0.5, 0]], "relaxed_in": "r²SCAN", "starting_structure": "a calculated one from the Alexandria database"}, "ground_state": {"method": "r²SCAN", "program": "our DFT code", "energy_above_hull_meV_per_atom": 73, "magnetic_order": "ferromagnetic"}, "run_times": {"this_property": ["Our DFT code, r²SCAN single point with Bader charges (4 atoms, 3,630 k-points, spin-polarised): 2.2 min on 4 vCPUs (Intel Xeon)."]}}